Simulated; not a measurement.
{"material": "amorphous Zn₆₄Sn₃₆ oxide", "family": "amorphous oxide semiconductors", "design": {"base": "Zn", "second": "Sn", "second_percent": 36, "third": null, "third_percent": 0, "fourth": null, "fourth_percent": 0}, "nominal_atomic_percent": {"O": 57.63, "Sn": 15.25, "Zn": 27.12}, "method": "The learned potential PET-MAD-S 1.6 cooled 6 melts of about 99 atoms (starting temperature 3300 to 3800 K) at 72 to 84 K/ps, with its pressure corrected to DFT's, to 45% of their starting temperature, and then to 300 K in a few ps. r²SCAN+rVV10 then relaxed each glass's atoms and volume at 0 K. Springs kept the hot anions from pairing. So fast a quench leaves more disorder than a real glass has, and the composition may really crystallise or unmix. VASP then calculated the cells in r²SCAN+rVV10 at one k-point, without spin. A cell counts as relaxed if no force is over 0.15 eV/Å. A learned potential proposes how the ions follow a strain or a field, and directions in which it slides are pinned. That can leave one cell's modulus a fifth too high. The moduli are Voigt's averages, an upper bound. Neighbours are counted within 1.32 times the cation's usual distance to its three nearest anions, and their means are over the cations. The mean bond length averages each kind of bond's median. The formation energy is from the elements' crystals and molecules, whose runs had their own cutoff and k-meshes, with no correction. The electrons' responses are plain r²SCAN's. ε∞ is from our DFT code, by perturbation theory on a 3×3×3 mesh, with the cells as VASP had relaxed them. The ions' part of κ is VASP's, with Born charges from a finite field at one k-point. The spectrum is VASP's, of independent electrons on a 3×3×3 mesh, with the empty bands raised by HSE06's shift. Tauc's line is fitted where α is 30,000 to 200,000 per cm, and no gap is given where it ends well below the cells' lowest transitions. The index is at 633 nm, from our DFT code's ε∞, with that spectrum's dispersion.", "check_against_measurements": {"summary": "Against measurements on dense films and bulk glasses of oxides and oxynitrides, this method's mean error, and its root-mean-square error in a change, were: density 1% low and 5% (45 cases); Young's modulus 18% low and 21% (29 cases); index 1% high and 3% (34 cases); dielectric constant κ 3% low and 37% (76 cases); Tauc gap 13% low and 23% (31 cases, and 1 with no value). Over amorphous materials of all sorts, they were 1% high and 2% for 50 bond lengths, and 1% high and 13% for 53 coordination numbers. No formation energy or thermal conductivity was compared. Those cases had ε∞ from VASP's finite field at one k-point, so the index and κ with our DFT code's ε∞ haven't been compared with measurements.", "properties": {"density": {"bar": "met", "least_change_taken_as_resolved": "12%"}, "Young's modulus": {"bar": "missed, with an error in a change of 21% (23% among films), against a bar of 11% and 64% for predicting no change", "least_change_taken_as_resolved": "26%"}, "refractive index": {"bar": "missed, with an error in a change of 4.1% among films, against a bar of 3.5% and 19% for predicting no change", "least_change_taken_as_resolved": "7%"}, "dielectric constant κ": {"bar": "missed, with an error in a change of 37% (45% among films), against a bar of 15% and 90% for predicting no change", "least_change_taken_as_resolved": "57%"}, "mean bond length": {"bar": "missed, with an error in a change of 2.7% among films, against a bar of 2% and 22% for predicting no change", "least_change_taken_as_resolved": "4%"}, "mean coordination number": {"bar": "missed, with an error in a change of 13% (15% among films), against a bar of 10% and 69% for predicting no change", "least_change_taken_as_resolved": "17%"}}}, "density_g_per_cm3": {"mean": 6.175, "standard_error": 0.019, "cells": 6}, "youngs_modulus_gpa": {"mean": 107.243, "standard_error": 2.508, "cells": 6}, "refractive_index": {"mean": 2.169, "standard_error": 0.011, "cells": 4}, "static_dielectric_constant": {"mean": 15.117, "standard_error": 0.438, "cells": 4}, "mean_coordination": {"mean": 4.9, "standard_error": 0.023, "cells": 6}, "mean_bond_length_angstrom": {"mean": 2.029, "standard_error": 0.004, "cells": 6}, "formation_energy_ev_per_atom": {"mean": -1.655, "standard_error": 0.003, "cells": 6}, "reuss_lower_bound_on_youngs_modulus_gpa": 95.54, "neighbours": {"O": {"Sn": {"number": 1.525, "median_distance_angstrom": 2.068}, "Zn": {"number": 2.082, "median_distance_angstrom": 2.001}}, "Sn": {"O": {"number": 5.778, "median_distance_angstrom": 2.068}}, "Zn": {"O": {"number": 4.41, "median_distance_angstrom": 2.001}}}, "notes_on_the_results": {"remarks": ["HSE06's highest filled and lowest empty levels at Γ, which may be a defect's, lie 2.29, 2.04, 2.31, 1.82 eV apart in the cells. It puts the six levels on each side of the gap 1.22 eV further apart, on average, than r²SCAN does.", "No Tauc gap is given, since the fitted line ends below the cells' lowest transitions.", "The cells' own indices are 2.141, 2.178, 2.161, 2.194, and those cells' mean density is 6.182 g/cm³."]}, "run_times": ["r²SCAN response to a field in our DFT code, 4 runs (97 to 99 atoms): 26 to 32 s each on one H100."]}